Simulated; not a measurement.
{"formula": "Ta2Cr4Zn3C3", "space_group": "C2/c", "property": "plasma frequency and Fermi velocity", "method": {"name": "r²SCAN", "program": "The DFT code and BoltzTraP2 26.3.1", "known_error": "In our tests on 28 metals, its plasma frequencies missed the measured ones by 13% in the median and were mostly too high, most of all in the magnets Fe and FeSn, at 1.7 and 2.6 times the measured."}, "notes": ["BoltzTraP2 interpolated the bands from 1530 irreducible k-points. The sums over the Fermi surface are at 300 K, without spin–orbit coupling. The plasma frequency is Drude's, unscreened. All electrons are taken to have one mean free path λ, which isn't calculated. Correlations that make electrons heavier are left out.", "These are the figures of the magnetic order that is given, and can change much with that order.", "The remaining notes are on the crystal's structure and ground state.", "r²SCAN puts the magnetic metals Cr, Fe and Co too low in energy beside many of their compounds, so one that has been made can seem unstable, most of all where that element is among its competing phases.", "r²SCAN can give a metal moments that are too large, or that the real one lacks, and can choose the wrong order."], "caution": "Some of these results are doubtful; see the notes after them.", "values": {"plasma_frequency_eV": 1.09, "rms_fermi_velocity_1e5_m_per_s": 1.67, "resistivity_times_mean_free_path_1e-16_ohm_m2": 75.3, "lowest_plasma_frequency_eV": 0.86, "highest_plasma_frequency_eV": 1.28, "resistivity_times_mean_free_path_along_best_axis_1e-16_ohm_m2": 62.4, "resistivity_times_mean_free_path_along_worst_axis_1e-16_ohm_m2": 102}, "structure": {"cell": {"a": 8.815, "b": 5.09, "c": 13.03, "beta": 103.06}, "sites": [["Ta", "8f", 0.0464, 0.0831, 0.8922], ["Cr", "8f", 0.1091, 0.4143, 0.0781], ["Cr", "8f", 0.2253, 0.4173, 0.422], ["Zn", "4e", 0, 0.4559, 0.25], ["Zn", "8f", 0.2308, 0.1471, 0.2503], ["C", "4c", 0.25, 0.25, 0], ["C", "8f", 0.0824, 0.2472, 0.4998]], "relaxed_in": "r²SCAN", "starting_structure": "a calculated one from the Open Quantum Materials Database"}, "ground_state": {"method": "r²SCAN", "program": "dft", "energy_above_hull_meV_per_atom": 68, "magnetic_order": "antiferromagnetic"}, "notes_on_the_results": {"notes": ["The plasma frequency is 1.28 eV along b, 1.10 along a and 0.86 normal to the ab plane, with a root mean square of 1.09. On their own k-mesh, these sums have 0.19 states per eV and atom at the Fermi level.", "The resistivity times λ is 62.4 × 10⁻¹⁶ Ω m² along b, 71.6 at 2° from a and 102 at 2° from the normal to the ab plane, with a harmonic mean of 75.3.", "In this method it has few carriers, whose number rests on a slight overlap of the bands, so these figures are only rough."]}, "run_times": {"this_property": ["r²SCAN single point with band energies, 9 runs (24 atoms, 300 k-points, spin-polarised): from 60 s (bands at 86 k-points) to 6.0 min (bands at 320 k-points) on 16 vCPUs, summing to 28 min.", "BoltzTraP2, band interpolation and Boltzmann transport, 4 runs (24 atoms, 16 bands): from 4 s (86 irreducible k-points) to 12 s (1,530 irreducible k-points) on 4 vCPUs (AMD EPYC), summing to 27 s.", "Together these used 7.5 vCPU-hours."]}}